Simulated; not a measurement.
{"formula": "KBa2USe5", "space_group": "Immm", "property": "band gap", "method": {"name": "HSE06, without phonons or spin–orbit coupling", "program": "dft", "known_error": "We have no test on such magnets, and in our tests on four magnetic dioxides of actinides HSE06 missed the measured gap by 0.3 eV on average."}, "notes": ["Whether the gap is direct is judged in the zone of the magnetic cell, which is twice as large as the crystal's primitive cell and folds its bands.", "Spin–orbit coupling, which is left out, splits a partly filled f shell, and may change this gap markedly.", "The remaining notes are on the crystal's structure and ground state.", "A partly filled 5f shell has several states in r²SCAN, and a calculation can end in one that is up to 0.1 eV per atom above the lowest, with another gap and another ranking of the magnetic orders.", "The ground state's moments on uranium are the spins alone, without the orbital moments that spin–orbit coupling brings. The real moments on uranium, and their order, may be quite different, or they may vanish.", "r²SCAN puts the filled 5f levels of uranium too high and the empty ones too low, so the real gap may be much wider than r²SCAN's.", "r²SCAN+rVV10 can choose the wrong magnetic order, or give one to a crystal that really has none."], "structure": {"cell": {"a": 5.326, "b": 7.774, "c": 15.433}, "sites": [["K", "2a", 0, 0, 0], ["Ba", "4j", 0.5, 0, 0.2903], ["U", "2c", 0.5, 0.5, 0], ["Se", "2d", 0.5, 0, 0.5], ["Se", "8l", 0, 0.2394, 0.3697]], "relaxed_in": "r²SCAN+rVV10", "starting_structure": "a calculated one from the Alexandria database"}, "values": {"band_gap_eV": 1.58, "gap_type": "direct", "least_direct_gap_eV": 1.58, "band_gap_with_spin_orbit_eV": null}, "ground_state": {"method": "r²SCAN+rVV10", "program": "dft", "energy_above_hull_meV_per_atom": 61, "band_gap_eV": 0.94, "band_gap_with_spin_orbit_eV": 0.75, "magnetic_order": "antiferromagnetic"}, "notes_on_the_results": {"notes": ["HSE06 with spin–orbit coupling isn't set up here for magnets. The change that the coupling makes in r²SCAN+rVV10 would leave a gap of 1.39 eV, but what it does to this partly filled shell there needn't hold in HSE06."]}, "run_times": {"this_property": ["HSE06 single point with band energies, 2 runs (18 atoms, 18 k-points, bands at 6 k-points, spin-polarised): 11 to 16 min each on 32 vCPUs (Intel Xeon).", "PBEsol+U single point, 2 runs (18 atoms, 5 k-points, spin-polarised): 35 to 47 s each on 4 vCPUs (Intel Xeon).", "PBEsol+U search for the lowest filling of the orbitals (18 atoms, 5 k-points, spin-polarised, light settings): 33 s on 4 vCPUs (Intel Xeon).", "Together these used 15 vCPU-hours."]}}